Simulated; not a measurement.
{"formula": "ScNbCoRu", "space_group": "P4mm", "property": "electric field gradients and quadrupole couplings", "method": {"name": "r²SCAN", "program": "dft", "known_error": "In our tests on 74 crystals, none a known magnet or with a U, 83 quadrupole couplings lay typically 10% from the measured ones, but small ones can be far off, and in four salts with nearly degenerate d orbitals Fe's Mössbauer splittings were mostly 1.6 to 3 times too large."}, "notes": ["The gradients are for atoms at rest. Vzz is the tensor's principal value of largest size. A coupling is the size of eQVzz/h, for the isotope's tabulated quadrupole moment Q (Stone, IAEA, INDC(NDS)-0833, 2021).", "The gradients are those of the magnetic state, whose order, uneven filling of the orbitals or slight distortion can give a site a gradient or an asymmetry that the structure's symmetry forbids. Where it makes a site's atoms differ, the largest is given. An NQR line leaves out the hyperfine field of that order, which would split it.", "The remaining notes are on the crystal's structure and ground state.", "r²SCAN puts the magnetic metals Cr, Fe and Co too low in energy beside many of their compounds, so one that has been made can seem unstable, most of all where that element is among its competing phases.", "r²SCAN can give a metal moments that are too large, or that the real one lacks, and can choose the wrong order."], "caution": "Some of these results are doubtful; see the notes after them.", "values": {"sites": {"Sc": {"Vzz_1e21_V_per_m2": -0.66, "asymmetry": 0.0, "isotope": "45Sc", "quadrupole_coupling_size_MHz": 3.51, "highest_NQR_line_MHz": 0.751}, "Nb": {"Vzz_1e21_V_per_m2": 2.45, "asymmetry": 0.0, "Vzz_axis": "along c", "isotope": "93Nb", "quadrupole_coupling_size_MHz": 19.0, "highest_NQR_line_MHz": 3.16}, "Co": {"Vzz_1e21_V_per_m2": 0.86, "asymmetry": 0.0, "isotope": "59Co", "quadrupole_coupling_size_MHz": 8.77, "highest_NQR_line_MHz": 1.88}, "Ru": {"Vzz_1e21_V_per_m2": 0.9, "asymmetry": 0.0, "isotope": "101Ru", "quadrupole_coupling_size_MHz": 10.0, "highest_NQR_line_MHz": 3.01}}}, "structure": {"cell": {"a": 3.138, "c": 6.367}, "sites": [["Sc", "1a", 0, 0, 0], ["Nb", "1a", 0, 0, 0.4918], ["Co", "1b", 0.5, 0.5, 0.2608], ["Ru", "1b", 0.5, 0.5, 0.729]], "relaxed_in": "r²SCAN", "starting_structure": "a calculated one from the Alexandria database"}, "ground_state": {"method": "r²SCAN", "program": "dft", "energy_above_hull_meV_per_atom": 22, "magnetic_order": "ferromagnetic"}, "notes_on_the_results": {"notes": ["By Löwdin's projections, Nb's d orbitals hold 4.30 electrons, and dxy + dx²−y² − (dxz + dyz)/2 − dz² is +0.04, with z along the axis of Vzz. These counts move charge from anions to cations, so they compare only between sites with like neighbours, and to about 0.03 electron. A positive imbalance makes Vzz more positive, but uneven p orbitals, which aren't counted, often outweigh it.", "At Sc, Co and Ru, a coarser mesh of k-points may change the gradient by up to a quarter, or by 0.04 × 10²¹ V/m² where it is small."]}, "run_times": {"this_property": ["r²SCAN single point with electric field gradients, 2 runs (4 atoms, spin-polarised): 67 s (6,084 k-points) and 2.2 min (15,552 k-points) on 16 vCPUs (AMD EPYC).", "r²SCAN single point (4 atoms, 3,456 k-points, spin-polarised): 2.2 min on 4 vCPUs (AMD EPYC).", "Together these used 62 vCPU-minutes."]}}